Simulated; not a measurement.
{"formula": "AgCdInSe3", "space_group": "Cm", "property": "point defect", "of": {"defect": "Mg on In's site"}, "method": {"name": "r²SCAN+rVV10 supercell at one k-point, searched from several starting structures in PBEsol, corrected for its size, and set against HSE06's band edges", "program": "VASP 6.6.1, with our DFT code for the band edges and the permittivity, and pydefect 0.10.1 for the correction", "known_error": "Twenty-four acceptors' levels were 0.26 eV from measured ones on average, and mostly too deep; formation energies were 0.5 eV off for Schottky and Frenkel pairs, nearly all in halides, and a like calculation of neutral oxygen vacancies was 0.8 eV off."}, "notes": ["Charges from +1 to −1 were calculated, in a supercell of 48 atoms whose images lie 10.5 Å apart. There, at one mean-value k-point, away from Γ, VASP relaxed seven defect structures with PBEsol, and then, with r²SCAN+rVV10, the best at each charge that the defect held. A relaxation stops, often at its first step in the second functional, once it is predicted to gain under 4 meV more in the first or 8 meV in the second, and that gain is counted. One that runs out of steps may have up to 50 meV left. The size correction (after Kumagai and Oba) uses a static permittivity of 10.0 to 11.1 by axis, from our DFT code's perturbation theory with r²SCAN. That functional gives this crystal a direct gap of only 0.22 eV, so the permittivity is a rough one, from a coarse k-mesh that avoids the points of high symmetry.", "Only the nearest neighbours are listed, so longer bonds may be left out.", "The remaining notes are on the crystal's structure and ground state.", "r²SCAN+rVV10 puts Cu's and Ag's filled d levels too high, so such a compound's gap is typically 0.6 to 1.1 eV too narrow, and can close."], "caution": "Some of these results are doubtful; see the notes after them.", "structure": {"cell": {"a": 14.222, "b": 4.262, "c": 6.125, "beta": 115.62}, "sites": [["Ag", "2a", 0, 0, 0], ["Cd", "2a", 0.3344, 0, 0.3319], ["In", "2a", 0.6626, 0, 0.6458], ["Se", "2a", 0.1652, 0, 0.9042], ["Se", "2a", 0.4988, 0, 0.2459], ["Se", "2a", 0.831, 0, 0.5826]], "relaxed_in": "r²SCAN+rVV10", "starting_structure": "a calculated one, made by putting other elements into a structure from the Materials Project or the Crystallography Open Database and relaxing it with the learned potential PET-OMat"}, "values": {"host_band_gap_eV": 0.74, "stable_charges": [0, -1], "further_charges_may_be_stable": true, "transition_levels": [{"charges": "0/-1", "above_valence_band_eV": null, "below_conduction_band_eV": null}], "formation_energy_with_fermi_level_at_valence_band_top_eV": {"0": null, "-1": 0.82}, "formation_energy_with_fermi_level_in_mid_gap_eV": 0.45, "growth_for_these_energies": {"favours_the_defect": "most", "chemical_potentials_from_elements_at_0_K_eV": {"Mg": -2.88, "In": -1.71}, "in_equilibrium_with": ["the phases into which the crystal would decompose, in its place", "solid AgInSe₂ from the Materials Project", "solid Ag₂Se from the Materials Project", "solid MgSe from the Materials Project", "solid MgSe₂ from the Materials Project"]}}, "ground_state": {"method": "r²SCAN+rVV10", "program": "our DFT code", "energy_above_hull_meV_per_atom": 14, "magnetic_order": "none"}, "notes_on_the_results": {"notes": ["Aligned by the mean electrostatic potential, HSE06's valence-band top lies 0.35 eV below r²SCAN+rVV10's, and its conduction-band bottom 0.23 eV above r²SCAN+rVV10's, whose gap is 0.16 eV with the supercell's settings. Unless it is said below, a deep level stays put while those edges move, so its depth changes by that edge's shift.", "The level (0/−1) isn't settled: at a charge of 0, the search for a trapped hole found only one that has at most a quarter of its orbital on any one atom, and whose depth this method can't give. It isn't known whether the defect can turn positive.", "At a charge of −1, it has 4 Se at 2.49 to 2.60 Å, where In had 4 Se at 2.55 to 2.65 Å.", "These energies put the crystal 14 meV per atom above its competing phases of other formulas, which is within the functional's error, so it is taken as level with them, which narrows the chemical potentials' range or fixes them.", "These further numbers aren't settled. By r²SCAN+rVV10's own states, at +1, 0 and −1, (0/−1) lies 0.19 eV inside the valence band. A carrier in a wide orbital is counted from its band edge there, and moves with it from r²SCAN to HSE06. The energy of a hole in a wide orbital depends on the cell. At its one k-point, the perfect crystal's highest filled level lies 0.38 eV below the valence-band top. At a charge of 0 the search for a trapped hole found one that is bound by 0.16 eV, but only 20% of it lies on its leading atom. The distortion that traps the hole costs 0.09 eV, so that its light would peak at 0.48 eV.", "These numbers aren't settled, and are only for information. With the Fermi level at the valence-band top, the formation energy came out at 0.79 eV or less at a charge of 0. A bound isn't a run's energy, but that of the next charge with a weakly bound carrier added.", "With the Fermi level at the valence-band top, the formation energy is 1.51 eV at a charge of +1. By these runs that charge is never stable, and in a larger cell the defect may not keep it."]}, "run_times": {"this_property": ["Our DFT code, r²SCAN single point, 2 runs (6 atoms): 9 s (60 k-points) and 12 s (243 k-points) on 4 vCPUs.", "Our DFT code, r²SCAN single point with band energies, 4 runs (6 atoms, 135 k-points): from 10 s (bands at 5 k-points) to 32 s (bands at 205 k-points) on 4 vCPUs, summing to 80 s.", "Our DFT code, HSE06 single point with band energies, 2 runs (6 atoms, 135 k-points): 2.5 min (bands at 1 k-point) and 3.6 min (bands at 5 k-points) on 16 vCPUs (AMD EPYC).", "Our DFT code, HSE06 single point (6 atoms, 135 k-points): 2.6 min on 16 vCPUs (AMD EPYC).", "Our DFT code, r²SCAN DFPT permittivity and Born charges with their ground state (6 atoms, 48 k-points): 3.6 min on 4 vCPUs (AMD EPYC).", "Our DFT code, r²SCAN DFPT Γ-point phonons with their ground state (6 atoms, 48 k-points): 4.3 min on 16 vCPUs (AMD EPYC).", "pydefect, finite-size charge corrections, 13 runs: 2 to 3 s each on 4 vCPUs (AMD EPYC), summing to 33 s.", "Its runs, timed or not, include those on the perfect crystal, and any on an element, but not those behind its hull of competing phases."]}}